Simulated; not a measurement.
{"formula": "Al2W3O12", "space_group": "Pbcn", "property": "the optical frequencies, with the atoms that move in each", "method": {"name": "lattice dynamics at Γ, starting from the crystal as relaxed in LDA", "program": "our DFT code", "run_in": "LDA", "as_run": ["Our DFT code calculated the vibrations at Γ by perturbation theory in LDA, for the relaxed crystal."], "in_general": "The harmonic frequencies at the zone centre of the primitive cell are calculated in the ground state's own method and magnetic order, for a metal or an insulator. They leave out the longitudinal shift, anharmonicity and the rest of the zone, so they can't show that a crystal is stable. Against 15 or more crystals' measurements, r²SCAN's and HSE06's highest frequency was typically 2 or 3% off, more if soft. Our DFT code gives the force constants, or VASP the forces on displaced atoms, from which our own scripts take them. The scripts impose the crystal's symmetry and the acoustic sum rule, and find the modes."}, "notes": ["Our DFT code calculated the vibrations at Γ by perturbation theory in LDA, for the relaxed crystal."], "values": {"lowest_optical_vibration_at_Γ_in_cm⁻¹": 24, "highest_vibration_at_Γ_without_the_longitudinal_shift_in_cm⁻¹": 1059}, "structure": {"cell": {"a": 12.467, "b": 8.996, "c": 9.082}, "sites": [["Al", "8d", 0.1197, 0.2503, 0.0353], ["W", "4c", 0, 0.5226, 0.25], ["W", "8d", 0.1448, 0.1013, 0.3781], ["O", "8d", 0.0198, 0.181, 0.4227], ["O", "8d", 0.0618, 0.3664, 0.8855], ["O", "8d", 0.0985, 0.4076, 0.1684], ["O", "8d", 0.1386, 0.0928, 0.9057], ["O", "8d", 0.1725, 0.1344, 0.19], ["O", "8d", 0.245, 0.1801, 0.491]], "relaxed_in": "LDA", "starting_structure": "a calculated one from the Materials Project"}, "notes_on_the_results": {"notes": ["Optical vibrations at Γ in cm⁻¹, each with the element that has the largest share of its kinetic energy: 24 (81% O), 48 (52% O), 56 (61% W), 58 (62% W), 62 (63% W), 67 (64% W), 68 (62% W), 69 (58% W), 72 (63% W), 72 (63% W), 74 (52% W), 77 (70% W), 88 (55% O), 90 (65% O), 90 (61% W), 95 (60% O), 96 (86% O), 96 (63% W), 96 (56% O), 99 (52% W), 104 (64% W), 105 (65% W), 107 (73% W), 109 (76% O), 112 (55% W), 114 (55% W), 115 (73% W), 117 (72% W), 123 (59% W), 126 (71% W), 126 (53% W), 126 (63% W), 128 (78% W), 129 (61% W), 130 (72% W), 135 (52% O), 135 (69% W), 149 (74% O), 152 (92% O), 155 (51% O), 156 (57% O), 162 (51% O), 162 (75% O), 163 (64% W), 170 (85% O), 170 (55% W), 181 (77% O), 188 (81% O), 197 (84% O), 197 (74% O), 200 (77% O), 203 (80% O), 205 (87% O), 206 (79% O), 211 (75% O), 214 (89% O), 220 (84% O), 220 (94% O), 233 (81% O), 235 (89% O), 235 (83% O), 236 (82% O), 240 (85% O), 242 (90% O), 242 (93% O), 264 (81% O), 264 (96% O), 265 (85% O), 268 (95% O), 269 (77% O), 271 (79% O), 273 (87% O), 273 (90% O), 276 (81% O), 279 (67% O), 279 (91% O), 284 (88% O), 287 (79% O), 288 (82% O), 289 (94% O), 291 (79% O), 292 (88% O), 293 (89% O), 293 (90% O), 294 (81% O), 295 (80% O), 297 (92% O), 303 (93% O), 303 (84% O), 306 (85% O), 313 (84% O), 313 (89% O), 314 (83% O), 321 (94% O), 326 (92% O), 327 (82% O), 329 (88% O), 330 (90% O), 334 (88% O), 336 (88% O), 337 (93% O), 341 (91% O), 342 (81% O), 342 (84% O), 345 (88% O), 347 (87% O), 348 (81% O), 353 (74% O), 355 (97% O), 359 (81% O), 360 (92% O), 361 (92% O), 367 (69% O), 368 (97% O), 370 (93% O), 370 (85% O), 375 (94% O), 381 (91% O), 382 (89% O), 384 (94% O), 385 (93% O), 385 (85% O), 386 (90% O), 387 (85% O), 387 (88% O), 389 (77% O), 390 (94% O), 397 (88% O), 398 (80% O), 439 (73% Al), 440 (79% Al), 446 (70% Al), 449 (78% Al), 451 (74% Al), 452 (71% Al), 456 (70% Al), 458 (63% Al), 459 (70% Al), 460 (68% Al), 461 (64% Al), 464 (69% Al), 464 (66% Al), 465 (58% Al), 466 (64% Al), 479 (67% Al), 482 (59% Al), 483 (70% Al), 485 (72% Al), 490 (70% Al), 492 (56% Al), 502 (70% Al), 519 (70% Al), 520 (70% Al), 854 (90% O), 854 (90% O), 856 (90% O), 857 (90% O), 858 (90% O), 865 (90% O), 865 (89% O), 868 (90% O), 869 (90% O), 870 (90% O), 879 (90% O), 897 (90% O), 900 (90% O), 901 (91% O), 903 (90% O), 905 (91% O), 910 (91% O), 911 (91% O), 912 (91% O), 912 (91% O), 912 (91% O), 917 (91% O), 917 (91% O), 918 (91% O), 920 (91% O), 930 (91% O), 931 (91% O), 932 (91% O), 933 (91% O), 996 (94% O), 1003 (96% O), 1003 (92% O), 1015 (96% O), 1022 (95% O), 1034 (97% O), 1035 (95% O), 1036 (96% O), 1038 (98% O), 1040 (98% O), 1042 (95% O), 1042 (94% O), 1044 (97% O), 1046 (96% O), 1052 (96% O), 1053 (97% O), 1054 (97% O), 1057 (100% O), 1059 (95% O). In a polar crystal these are the transverse frequencies.", "Each element's frequency in cm⁻¹, if one of its atoms moved in every primitive cell, all in step, with the other atoms held, as a root mean square over sites and directions: Al 432, W 321 and O 585. The root mean square of all the frequencies at Γ, with the three acoustic ones as zero, is 531 cm⁻¹."]}, "run_times": {"this_calculation": ["Our DFT code, LDA DFPT Γ-point phonons with their ground state (68 atoms, 12 k-points): 4.2 min on 16 vCPUs (AMD EPYC)."]}}